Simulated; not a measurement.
{"fragment": "CH3CH(C)NCHCNCCH", "formula": "C7H6N2", "face": "Ni(111)", "about": "Part of a network of reactions for the thermal atomic layer deposition of Ni on itself. The slab was cut from the crystal at rev-vdW-DF2's lattice (a = 3.497 Å), and is 6.1 Å thick, with its lowest 50% of atoms held. It's a magnet in rev-vdW-DF2, with up to 0.7 μB on an atom, and the learned potentials that proposed its structures take no spin. In rev-vdW-DF2's tests of this slab with Cl, CO and an adatom, a finer k-mesh than the energies' moved an energy of adsorption by up to 0.01 eV (0.8%), a wider cell (where the site was the same) by 0.007 eV (0.4%), and more held layers by 0.01 eV (0.6%), where the percentages are of those energies' mean size. r²SCAN+rVV10 makes the clean slab a stronger magnet than rev-vdW-DF2 does (0.81 μB an atom against 0.65), and can stand apart on it: counted from CH₄ and H₂, it puts a C atom 0.48 eV higher, against at most 0.13 on the pure metals without spin.", "method": "Plane-wave PAW DFT. rev-vdW-DF2 made the structures and vibrations, from starts that learned potentials proposed, and r²SCAN+rVV10, optB88-vdW and RPBE are single points on those structures. optB88-vdW is close kin to rev-vdW-DF2, so their agreement shows little, and RPBE has no dispersion, so it binds large fragments too weakly. A star marks what is adsorbed. Each fragment is alone in its cell on a clean face, where a film that grows is crowded and rough. Energies are electronic, with no zero-point energy unless they say so. The slab is Ni64, with its lowest 32 atoms held, in a cell of 0.85 nm² by 22.5 Å, with a dipole correction. Its k-mesh is 2×2 shifted for structures and 3×3 shifted for energies, which are extrapolated from a Gaussian smearing of 0.2 eV. Each energy had a search for lower electronic states. rev-vdW-DF2's also tested for a magnet, and the other methods have spin only where it found one. Free molecules and solids were relaxed in rev-vdW-DF2 too, in cells and meshes of their own, and each method has one cutoff for them and the slab. Atoms count as bonded within 1.22 times the sum of their covalent radii plus 0.1 Å, and hollows of different stacking aren't told apart. Wavenumbers are with the slab held still, so by the reduced mass the stretch of a bond to one of its atoms is too low, by up to about half where that atom is much the lighter.", "search": "The learned potential PET-MAD relaxed 112 starts, which were made by docking it at random sites. It then tried 96 changes to the lowest. Another learned potential relaxed 144 more starts. DFT relaxed 5 of the proposed structures.", "known_errors": ["Against 9 binding energies of H, O and small molecules on Ru, Rh and Ir, derived from measurements, the mean absolute error was 0.33 eV (29% of the mean size) in rev-vdW-DF2, 0.49 (43%) in r²SCAN+rVV10, 0.33 (29%) in optB88-vdW and 0.29 (25%) in RPBE. In rev-vdW-DF2, all of them were too strong. RPBE's error is mostly that of NH₃ and two alkanes, which it binds too weakly or not at all. In rev-vdW-DF2, 7 differences between them of over 0.2 eV (0.61 on average) were 25% off, and 100% had the right sign. So rev-vdW-DF2 missed our pass mark (0.2 eV and 25%, with differences under 50% off and 85% right in sign). Trends between faces are barely tested. No measured case had a halogen, a precursor or a large ligand, or was on Mo or a compound.", "A random 75 early fragments were searched again, about three times as hard and from another seed. In rev-vdW-DF2 that found a state over 0.1 eV lower (3% of a mean formation energy) in 6 of them, by at most 0.8 eV. The larger ones among them had had about 50 to 65 starts on PET-MAD, where later ones have 112."], "first_starts_that_became_something_else_on_PET-MAD": {"cyclo[C(NCCH)CCH(CH3)NCH]*": 4, "cyclo[CCH(CH3)N(CHCNCCH)]*": 3, "[CH][C][N][C][CH]1[C]2[CH]([CH3])[N]21*": 2, "cyclo[CCHN(CH(C)(CH3))CHCN]*": 2, "others": 5}, "formation_energy_eV": {"reaction": "7 CH4(g) + 2 NH3(g) → CH3CH(C)NCHCNCCH* + 14 H2(g)", "rev-vdW-DF2": 9.36, "r²SCAN+rVV10": 10.66, "optB88-vdW": 9.33, "RPBE": 12.55, "range": "3.22 eV, 31% of their mean size (1.33 eV without RPBE)", "signs": "agree"}, "in_rev-vdW-DF2": {"bonded": "C to 3 Ni; N to 1 Ni; C to 1 Ni; C to 2 Ni (×2)", "bonds_to_the_slab_Å": {"C1–Ni(s)": [1.83, 1.83, 1.89], "N8–Ni(s)": [1.9], "C11–Ni(s)": [1.87], "C13–Ni(s)": [1.94, 1.99], "C14–Ni(s)": [1.9, 2.04]}, "own_bonds_Å": {"C1–C2": 1.53, "C2–C4": 1.53, "C2–N8": 1.49, "N8–C9": 1.31, "C9–C11": 1.45, "C11–N12": 1.31, "N12–C13": 1.38, "C13–C14": 1.39}, "bader_charge_e": -1.12, "bader_charges_e": {"C1": -0.45, "C2": 0.33, "C4": 0.02, "N8": -1.07, "C9": 0.59, "C11": 0.43, "N12": -1.06, "C13": 0.16, "C14": -0.28}, "work_function_eV": {"clean": 5.33, "with_it": 4.37}, "d_band_centre_of_the_bonded_atoms_when_clean_eV": -1.46, "moment_of_the_cell_μB": {"clean": 41.45, "with_it": 37.54}, "largest_move_of_a_slab_atom_Å": 0.29, "wavenumbers_cm-1": "97 109 125 195 205 236 249 264 328 367 379 384 424 458 474 485 562 577 615 627 710 843 850 916 935 981 1020 1026 1068 1076 1200 1240 1265 1323 1346 1420 1425 1431 1479 2895 2937 2986 2995 3013 3024", "poses_and_their_eV_above_it_on_the_structures_mesh": [["C to 3 Ni; N to 1 Ni; C to 1 Ni; C to 2 Ni (×2)", 0.0], ["C to 3 Ni (×4); N to 1 Ni (×2); C to 1 Ni", 0.06], ["C to 3 Ni (×3); N to 1 Ni (×2); C to 2 Ni", 0.09], ["C to 3 Ni (×4); N to 2 Ni; C to 1 Ni; N to 1 Ni", 0.11], ["C to 3 Ni; N to 1 Ni; C to 2 Ni (×3)", 0.12]], "structure_Å": "C1 0.00 0.00 1.21; C2 0.08 0.87 2.47; H3 0.96 0.58 3.07; C4 -1.18 0.80 3.34; H5 -1.06 1.40 4.25; H6 -1.37 -0.25 3.62; H7 -2.05 1.16 2.77; N8 0.29 2.25 1.94; C9 0.75 3.25 2.63; H10 0.95 3.18 3.71; C11 1.00 4.49 1.91; N12 1.09 5.67 2.50; C13 1.17 6.71 1.60; C14 0.63 7.98 1.58; H15 0.13 8.45 2.44; Ni(s) -1.31 0.40 -0.01; Ni(s) -0.03 -1.65 0.28; Ni(s) 1.29 0.38 -0.03; Ni(s) -0.04 2.51 0.08; Ni(s) 1.19 4.61 0.05; Ni(s) -0.06 6.83 0.04; Ni(s) 2.42 6.79 0.11; Ni(s) 1.21 9.01 0.10"}, "run_times": ["a search for a fragment's poses with the learned potential PET-MAD (79 atoms): 951 s on 16 vCPUs (Intel Xeon).", "relaxations with a learned potential, and not DFT (79 atoms): 29 s on one shared H100.", "rev-vdW-DF2 relaxation of a slab, 6 runs (64 to 79 atoms): 78 to 434 s each on 16 vCPUs (AMD EPYC, Intel Xeon).", "rev-vdW-DF2 single point on a slab, with a search for lower electronic states, 4 runs (64 to 79 atoms): 145 to 539 s each on 16 vCPUs (AMD EPYC, Intel Xeon).", "r²SCAN+rVV10 single point on a slab, with a search for lower electronic states, 2 runs (64 to 79 atoms): 550 to 1,634 s each on 16 vCPUs (Intel Xeon).", "optB88-vdW single point on a slab, with a search for lower electronic states, 2 runs (64 to 79 atoms): 158 to 234 s each on 16 vCPUs (AMD EPYC).", "RPBE single point on a slab, with a search for lower electronic states, 2 runs (64 to 79 atoms): 184 to 316 s each on 16 vCPUs (AMD EPYC, Intel Xeon).", "rev-vdW-DF2 force constants of an adsorbate by finite differences in the DFT code, 3 runs (79 atoms): 540 to 750 s each on 16 vCPUs (AMD EPYC)."]}